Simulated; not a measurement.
{"formula": "Ti3TaMn2", "space_group": "P4/mmm", "property": "magnetic ground state among collinear orders", "method": {"name": "r²SCAN", "program": "dft", "known_error": "On metals of V to Ni other than oxides and halides in our tests, it told rightly whether a magnet has a net moment or is an antiferromagnet in 82 of 96, made strong magnets' net moments 14% too large on average, and gave moments to 13 of 22 that have no magnetic order. Its competing phases and elements may have used any of our builds. Put on one zero, their energies agreed within 0.13 meV per atom in nine of ten, but about one magnetic run in fifty ended in another state."}, "notes": ["The moments are spins alone, and a site's is that within a sphere whose radius is about 0.4 of its atom's shortest bond.", "A label such as Ti1 counts that element's sites, in the structure's order.", "The values with spin–orbit coupling rest on a further run, with no atom moved and the spins started along c. All the others leave it out.", "Moments that are too large can reverse the polarisation's sign, as they do in iron.", "In our tests r²SCAN made most magnetic metals' net moments too large, a few by over half. A weak moment can be several times too large, and even a large one may not be real."], "caution": "Some of these results are doubtful; see the notes after them.", "values": {"magnetic_order": "ferrimagnetic", "kind_of_order_is_decided_in_this_method": false, "net_moment_μB_per_formula_unit": 0.85, "magnetisation_T": 0.11, "site_moments_μB": {"Ti1": -0.56, "Ti2": -0.37, "Mn": 1.32}, "spin_polarisation_at_fermi_level_percent": -45, "with_spin_orbit": {"sizes_of_spin_moments_μB": {"Ti": {"from": 0.36, "to": 0.57}, "Mn": 1.36}, "net_spin_moment_μB_per_formula_unit": 1.01}, "without_it_on_the_same_k_points": {"sizes_of_spin_moments_μB": {"Ti": {"from": 0.36, "to": 0.58}, "Mn": 1.38}, "net_spin_moment_μB_per_formula_unit": 1.04}, "list_of_orders": [{"order": "the ground state's order (spins opposed in all of the Mn–Ti1 pairs at 2.61 Å, none of the Mn–Mn pairs at 3.03 Å and none at 6.81 Å)", "energy_meV_per_magnetic_atom": 0}, {"order": "spins opposed in all of the Mn–Ti1 pairs at 2.61 Å, none of the Mn–Mn pairs at 3.03 Å and all at 6.81 Å", "energy_meV_per_magnetic_atom": 3.0}, {"order": "spins opposed in all of the Mn–Mn pairs at 3.03 Å and none at 6.81 Å (no moment on Ti and 1.0 μB on Mn)", "energy_meV_per_magnetic_atom": 33}]}, "structure": {"cell": {"a": 2.999, "c": 9.843}, "sites": [["Ti", "1a", 0, 0, 0], ["Ti", "2g", 0, 0, 0.2982], ["Ta", "1d", 0.5, 0.5, 0.5], ["Mn", "2h", 0.5, 0.5, 0.154]], "relaxed_in": "r²SCAN", "starting_structure": "a calculated one from the Alexandria database"}, "ground_state": {"method": "r²SCAN", "program": "dft", "energy_above_hull_meV_per_atom": 50}, "notes_on_the_results": {"notes": ["By their coarse meshes of k-points, the list's energies can be several meV off.", "The polarisation is averaged over about 0.1 eV, and is negative since it favours the minority spin.", "The magnetic order is undecided, since the lowest states are too close to rank with confidence. One of them has opposed spins and no net moment, and the values are for another.", "This is the lowest state found from 21 collinear starts. The list's distances and energies, per Mn, are from rougher runs with fewer k-points, on the structure relaxed from parallel spins. Some spins of a parallel start turned over by themselves, so there is no relaxed parallel state to compare with. The list leaves out further states, from +34 up."]}}